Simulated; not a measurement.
{"formula": "MgMnSbO6", "space_group": "P-31c", "property": "phonon spectrum", "method": {"name": "harmonic phonons by finite displacements in r²SCAN+U", "program": "The DFT code for the forces and phonopy 4.13 for the interpolation, with our own scripts for the force constants and sums", "known_error": "In our tests on crystals that r²SCAN makes magnetic metals, the highest optical frequency at Γ, without any longitudinal shift, was typically 4% from the measured one and at worst 19% (12 crystals), but it gave a stable ferromagnet (hcp Co) a large imaginary mode in two programs."}, "notes": ["The force constants are from frozen waves at 4 distinct wavevectors, on a superlattice that is at least 10 Å across.", "The electrons are smeared by 0.15 eV, which weakens any anomaly that comes from the Fermi surface.", "The sums over the modes are given whether or not the crystal survives to each temperature, and leave out anharmonicity, thermal expansion, the electrons' part and the spins' part.", "The k-points can move a metal's low modes far: in our tests a denser mesh raised one by half in one metal, and made a large imaginary one real in another.", "An instability that the Fermi surface causes between the calculated wavevectors could be missed, as could a weak one to a uniform strain.", "The Debye temperature is that of a Debye spectrum with the same mean frequency, and can lie far from the usual one, which rests on the sound waves.", "The dispersion's lines are in the reciprocal axes of the conventional cell, and run from Γ up to the wave that doubles the primitive cell. A point with * is interpolated, which is least sure for the lowest branches, and can make a real mode imaginary.", "The values leave out spin–orbit coupling.", "The remaining notes are on the crystal's structure and ground state.", "r²SCAN+U can choose the wrong magnetic order, or give one to a crystal that really has none."], "caution": "Some of these results are doubtful; see the notes after them.", "structure": {"cell": {"a": 5.049, "c": 8.756}, "sites": [["Mg", "2b", 0, 0, 0], ["Mn", "2c", "1/3", "2/3", 0.25], ["Sb", "2d", "2/3", "1/3", 0.25], ["O", "12i", 0.0133, 0.3585, 0.1319]], "relaxed_in": "r²SCAN+U (U = 1.7 eV on Mn)", "starting_structure": "a calculated one from the Alexandria database"}, "values": {"has_imaginary_modes": false, "highest_frequency_cm-1": 673, "optical_frequencies_at_gamma_cm-1": [64, 64, 116, 130, 174, 179, 179, 244, 244, 246, 246, 251, 256, 273, 273, 280, 280, 306, 311, 311, 328, 347, 358, 358, 370, 370, 390, 466, 466, 491, 491, 508, 508, 509, 509, 512, 512, 529, 530, 546, 554, 554, 576, 597, 607, 637, 637, 656, 667, 667, 668], "frequencies_at_zone_boundary_cm-1": {"A": [44, 44, 44, 44, 96, 96, 161, 161, 206, 206, 206, 206, 252, 252, 269, 269, 269, 269, 302, 302, 302, 302, 325, 325, 362, 362, 362, 362, 370, 370, 487, 487, 487, 487, 503, 503, 503, 503, 530, 530, 530, 530, 532, 532, 565, 565, 607, 607, 655, 655, 655, 655, 662, 662], "M": [48, 92, 103, 113, 114, 157, 157, 167, 188, 192, 213, 231, 232, 237, 242, 248, 252, 262, 275, 289, 296, 297, 313, 316, 330, 344, 345, 359, 366, 397, 469, 474, 478, 489, 493, 493, 498, 510, 512, 516, 527, 545, 554, 558, 574, 574, 577, 580, 637, 639, 648, 665, 668, 672], "L": [98, 98, 105, 105, 135, 135, 166, 166, 202, 202, 217, 217, 237, 237, 248, 248, 254, 254, 286, 286, 299, 299, 316, 316, 332, 332, 335, 335, 388, 388, 477, 477, 487, 487, 497, 497, 508, 508, 520, 520, 528, 528, 559, 559, 566, 566, 579, 579, 640, 640, 657, 657, 670, 670]}, "dispersion_cm-1": {"(ζ, 0, 0)": {"ζ = 0": [0, 0, 0, 64, 64, 116, 130, 174, 179, 179, 244, 244, 246, 246, 251, 256, 273, 273, 280, 280, 306, 311, 311, 328, 347, 358, 358, 370, 370, 390, 466, 466, 491, 491, 508, 508, 509, 509, 512, 512, 529, 530, 546, 555, 555, 576, 597, 607, 637, 637, 656, 667, 667, 668], "ζ = 1/4*": [48, 64, 74, 103, 117, 127, 130, 166, 184, 185, 230, 236, 239, 243, 246, 252, 257, 268, 282, 288, 304, 309, 312, 325, 332, 342, 349, 366, 379, 384, 468, 478, 484, 492, 492, 499, 503, 509, 512, 521, 522, 535, 552, 556, 563, 579, 587, 595, 635, 638, 658, 661, 667, 673], "ζ = 1/2": [48, 92, 103, 113, 114, 157, 157, 167, 188, 192, 213, 231, 232, 237, 242, 248, 252, 262, 275, 289, 296, 297, 313, 316, 330, 344, 345, 359, 366, 397, 469, 474, 478, 489, 493, 493, 498, 510, 512, 516, 527, 545, 554, 558, 574, 574, 577, 580, 637, 639, 648, 665, 668, 672]}, "(ζ, ζ, 0)": {"ζ = 0": [0, 0, 0, 64, 64, 116, 130, 174, 179, 179, 244, 244, 246, 246, 251, 256, 273, 273, 280, 280, 306, 311, 311, 328, 347, 358, 358, 370, 370, 390, 466, 466, 491, 491, 508, 508, 509, 509, 512, 512, 529, 530, 546, 555, 555, 576, 597, 607, 637, 637, 656, 667, 667, 668], "ζ = 1/3*": [96, 110, 110, 117, 137, 137, 160, 160, 179, 196, 196, 197, 228, 228, 242, 257, 257, 261, 289, 289, 295, 295, 303, 333, 337, 337, 346, 346, 367, 401, 469, 470, 470, 488, 496, 502, 504, 504, 509, 509, 536, 541, 541, 571, 574, 574, 579, 579, 636, 642, 642, 668, 668, 668], "ζ = 1/2": [48, 92, 103, 113, 114, 157, 157, 167, 188, 192, 213, 231, 232, 237, 242, 248, 252, 262, 275, 289, 296, 297, 313, 316, 330, 344, 345, 359, 366, 397, 469, 474, 478, 489, 493, 493, 498, 510, 512, 516, 527, 545, 554, 558, 574, 574, 577, 580, 637, 639, 648, 665, 668, 672]}, "(0, 0, ζ)": {"ζ = 0": [0, 0, 0, 64, 64, 116, 130, 174, 179, 179, 244, 244, 246, 246, 251, 256, 273, 273, 280, 280, 306, 311, 311, 328, 347, 358, 358, 370, 370, 390, 466, 466, 491, 491, 508, 508, 509, 509, 512, 512, 529, 530, 546, 555, 555, 576, 597, 607, 637, 637, 656, 667, 667, 668], "ζ = 1/4*": [24, 24, 54, 58, 58, 121, 137, 171, 188, 188, 227, 227, 252, 254, 260, 260, 275, 275, 284, 284, 311, 311, 315, 327, 353, 358, 358, 368, 368, 385, 473, 473, 492, 492, 504, 504, 507, 507, 518, 518, 531, 531, 546, 546, 552, 573, 601, 609, 643, 643, 658, 664, 664, 667], "ζ = 1/2": [44, 44, 44, 44, 96, 96, 161, 161, 206, 206, 206, 206, 252, 252, 269, 269, 269, 269, 302, 302, 302, 302, 325, 325, 362, 362, 362, 362, 370, 370, 487, 487, 487, 487, 503, 503, 503, 503, 530, 530, 530, 530, 532, 532, 565, 565, 607, 607, 655, 655, 655, 655, 662, 662]}}, "density_of_states": {"bin_width_cm-1": 40, "percent_of_modes": [0, 3, 6, 5, 4, 7, 9, 9, 8, 4, 0, 4, 14, 8, 7, 2, 9]}, "mean_frequency_cm-1": 381, "mean_frequency_by_element_cm-1": {"Mg": 257, "Mn": 299, "Sb": 189, "O": 447}, "debye_temperature_of_the_mean_frequency_K": 731, "widest_gap_cm-1": 54, "branch_groups": [{"branches": 30, "range_cm-1": [0, 412], "kinetic_energy_percent": {"O": 46, "Mg": 19, "Sb": 18, "Mn": 16}}, {"branches": 18, "range_cm-1": [466, 609], "kinetic_energy_percent": {"O": 91}}, {"branches": 6, "range_cm-1": [634, 673], "kinetic_energy_percent": {"O": 96}}], "zero_point_energy_meV_per_atom": 70.8, "vibrational_free_energy_meV_per_atom": {"50 K": 71, "100 K": 70, "200 K": 62, "298 K": 48, "600 K": -30, "1000 K": -189}, "vibrational_entropy_J_per_K_mol_atoms": {"50 K": 0.9, "100 K": 3.6, "200 K": 10.5, "298 K": 17.1, "600 K": 31.9, "1000 K": 44.0}, "isochoric_heat_capacity_J_per_K_mol_atoms": {"50 K": 2.0, "100 K": 6.3, "200 K": 14.1, "298 K": 18.5, "600 K": 23.0, "1000 K": 24.2}, "isochoric_specific_heat_at_298_K_J_per_g_K": 0.562, "mean_on_site_force_constant_N_per_m": {"Mg": 101, "Mn": 347, "Sb": 397, "O": 213}, "rms_displacement_along_one_axis_at_298_K_Å": {"Mg": 0.085, "Mn": 0.069, "Sb": 0.07, "O": 0.083}, "rms_displacement_along_one_axis_at_0_K_Å": {"Mg": 0.054, "Mn": 0.038, "Sb": 0.033, "O": 0.055}, "rms_displacement_by_axis_at_298_K_Å": {"Mg": {"c": 0.086, "perpendicular to c": 0.084}, "Mn": {"c": 0.077, "perpendicular to c": 0.065}, "Sb": {"c": 0.076, "perpendicular to c": 0.068}, "O": {"c": 0.092, "perpendicular to c": 0.079}}}, "ground_state": {"method": "r²SCAN+U", "program": "dft", "energy_above_hull_meV_per_atom": 150, "magnetic_order": "ferromagnetic"}, "notes_on_the_results": {"notes": ["The zone's boundary is listed only where a wave doubles the cell. The softest mode there has 49% of its kinetic energy on Sb, 28% on O and 20% on Mn, and moves the atoms mostly perpendicular to c.", "It's calculated as a metal, without LO–TO splitting, so if the real crystal has a gap, the top of each band of modes may be too low.", "The forces are those of its calculated ferromagnetic order at 0 K.", "The remaining notes are on the crystal's structure and ground state.", "The crystal comes out as a metal with its U, which suits insulators: a U favours moments, and an order of charges or orbitals that would open a gap can be missed."]}, "run_times": {"this_property": ["r²SCAN+U single point, 48 runs (spin-polarised): from 23 s (18 atoms, 384 k-points) to 6.0 min (36 atoms, 192 k-points) on 16 vCPUs, summing to 2.4 h.", "phonopy, phonon spectrum and thermal properties from given force constants (18 atoms): 2 s on 4 vCPUs (AMD EPYC).", "phonopy, phonon density of states from given force constants (18 atoms): 1 s on 4 vCPUs (AMD EPYC).", "phonopy, phonon dispersion from given force constants (18 atoms): 1 s on 4 vCPUs (AMD EPYC).", "Together these used 38 vCPU-hours."]}}